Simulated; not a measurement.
{"formula": "C5H12BaCl2O11P2", "space_group": "C2/m", "property": "effective masses", "method": {"name": "r²SCAN+rVV10 without spin–orbit coupling or phonons, as the bare bands' conductivity masses, averaged over each edge's carriers at 300 K", "program": "The DFT code and BoltzTraP2 26.3.1"}, "notes": ["The layers lie in the ab plane.", "A carrier's mass is the harmonic mean over directions.", "The distance to the next band is the least at one k-point, among the states within 0.1 eV of the edge.", "A density-of-states mass gives the effective density of states at 300 K, and can lie under the conductivity mass where a band isn't parabolic.", "Values are capped at 50 mₑ. A heavier mass is only rough, and the interpolation's noise can make it far too light.", "Coordinates of k are in the reciprocal axes of the conventional cell.", "The remaining notes are on the crystal's structure and ground state.", "The gap in r²SCAN+rVV10 is typically 20 to 30% too narrow, by our tests."], "caution": "Some of these results are doubtful; see the notes after them.", "structure": {"cell": {"a": 15.695, "b": 7.509, "c": 14.312, "beta": 118.8}, "sites": [["Ba", "4i", 0.2094, 0, 0.4446], ["H", "4i", 0.1536, 0, 0.0195], ["H", "4i", 0.294, 0, 0.9522], ["H", "8j", 0.0193, 0.1038, 0.6896], ["H", "8j", 0.066, 0.3004, 0.457], ["H", "8j", 0.1056, 0.117, 0.0932], ["H", "8j", 0.1155, 0.2646, 0.5788], ["H", "8j", 0.1826, 0.1165, 0.8714], ["C", "4i", 0.1461, 0, 0.0911], ["C", "4i", 0.2266, 0, 0.8771], ["C", "4i", 0.2433, 0, 0.7829], ["C", "4i", 0.2419, 0, 0.1902], ["C", "4i", 0.4959, 0, 0.1955], ["P", "4i", 0.37, 0, 0.716], ["P", "4i", 0.4306, 0, 0.275], ["O", "4i", 0.0169, 0, 0.3085], ["O", "4i", 0.1808, 0, 0.6909], ["O", "4i", 0.2525, 0, 0.2795], ["O", "4i", 0.3188, 0, 0.1718], ["O", "4i", 0.3398, 0, 0.8116], ["O", "8j", 0.0511, 0.3282, 0.6665], ["O", "8j", 0.1282, 0.271, 0.5188], ["O", "8j", 0.159, 0.3296, 0.3441], ["Cl", "8j", 0.0379, 0.3053, 0.8867]], "relaxed_in": "r²SCAN+rVV10", "starting_structure": "a measured one from the Crystallography Open Database"}, "values": {"electron_mass_mₑ": 4.3, "electron_masses_by_direction_mₑ": {"along b": 1.7, "at 2° from a": 9.4, "at 2° from the normal to the ab plane": "over 50"}, "electron_mass_within_layers_mₑ": 2.9, "electron_density_of_states_mass_mₑ": 4.0, "effective_density_of_conduction_states_at_300_K_per_cm3": 2e+20, "conduction_bottom_at": "Γ", "distance_to_the_next_conduction_band_eV": 0.03, "hole_mass_mₑ": "over 50", "hole_masses_by_direction_mₑ": {"at 5° from the normal to the ab plane": 47, "along b": "over 50", "at 5° from a": "over 50"}, "hole_mass_within_layers_mₑ": "over 50", "hole_density_of_states_mass_mₑ": 15, "effective_density_of_valence_states_at_300_K_per_cm3": 1.5e+21, "valence_top_at": "near k = (0, 0.44, 0)", "distance_to_the_next_valence_band_eV": 0.03}, "ground_state": {"method": "r²SCAN+rVV10", "program": "dft", "energy_above_hull_meV_per_atom": 195, "magnetic_order": "none"}, "notes_on_the_results": {"notes": ["Electrons, whose edge lies at Γ: 1.72 mₑ along b, 9.36 at 2° from a and 70 at 2° from the normal to the ab plane, with a harmonic mean of 4.26. Within the layers the mass runs from 1.72 mₑ along b to 9.38 along a, with a harmonic mean of 2.90. Their density-of-states mass, with all bands and valleys, is 3.99 mₑ. At the edge's own wavevector, the next band lies 0.19 eV higher. Among the states within 0.1 eV of the edge, that vertical distance falls to about 0.03 eV.", "Holes, whose edge lies at a point near k = (0, 0.44, 0): 47.3 mₑ at 5° from the normal to the ab plane, 71 along b and 140 at 5° from a, with a harmonic mean of 71. Within the layers the mass runs from 71 mₑ along b to 140 along a, with a harmonic mean of 95. Their density-of-states mass, with all bands and valleys, is 15.1 mₑ. At the edge's own wavevector, the next band lies 0.10 eV lower. Among the states within 0.1 eV of the edge, that vertical distance falls to about 0.03 eV.", "HSE06 puts the valence top near k = (1, 0.33, 0), so the holes' masses may differ from these."], "on_the_method": {"known_error": "We have no test on bands as narrow as its electrons' and holes', whose masses depend strongly on the functional, and whose real carriers often hop as small polarons."}}, "run_times": {"this_property": ["r²SCAN+rVV10 single point with band energies, 6 runs (66 atoms, 12 k-points): from 10 s (bands at 1 k-point) to 2.3 min (bands at 320 k-points) on 16 vCPUs (AMD EPYC), summing to 6.7 min.", "BoltzTraP2, band interpolation and Boltzmann transport (66 atoms, 12 bands, 289 irreducible k-points): 6 s on 4 vCPUs (Intel Xeon).", "Together these used 1.8 vCPU-hours."]}}